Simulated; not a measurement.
{"formula": "IrO3", "space_group": "R-3c", "property": "electric field gradients and quadrupole couplings", "method": {"name": "r²SCAN", "program": "dft", "known_error": "These runs use's own PAW data, which differ from the ground state's."}, "notes": ["The gradients are for atoms at rest. Vzz is the tensor's principal value of largest size. A coupling is the size of eQVzz/h, for the isotope's tabulated quadrupole moment Q (Stone, IAEA, INDC(NDS)-0833, 2021).", "Spin–orbit coupling is left out, which can move the gradients at and beside Ir. In our tests it moved some heavy elements' by next to nothing, and Bi's in Bi₂Se₃ by over half."], "caution": "Some of these results are doubtful; see the notes after them.", "structure": {"cell": {"a": 4.809, "c": 12.752}, "sites": [["Ir", "6b", 0, 0, 0], ["O", "18e", 0.3435, 0, 0.25]], "relaxed_in": "r²SCAN", "starting_structure": "a calculated one from the Open Quantum Materials Database"}, "values": {"sites": {"Ir": {"Vzz_1e21_V_per_m2": 12.3, "asymmetry": 0.0, "Vzz_axis": "along c", "isotope": "191Ir", "quadrupole_coupling_size_MHz": 242, "highest_NQR_line_MHz": 121}, "O": {"Vzz_1e21_V_per_m2": -7.83, "asymmetry": 0.89, "isotope": "17O", "quadrupole_coupling_size_MHz": 4.84, "highest_NQR_line_MHz": 1.3}}}, "ground_state": {"method": "r²SCAN", "program": "dft", "energy_above_hull_meV_per_atom": 110, "magnetic_order": "none"}, "notes_on_the_results": {"notes": ["By Löwdin's projections in the DFT code, Ir's d orbitals hold 6.63 electrons, and dxy + dx²−y² − (dxz + dyz)/2 − dz² is +0.09, with z along the axis of Vzz. These counts move charge from anions to cations, so they compare only between sites with like neighbours, and to about 0.03 electron. A positive imbalance makes Vzz more positive, but uneven p orbitals, which aren't counted, often outweigh it.", "The gradient at Ir is less sure than the known error says.", "At O, a coarser mesh of k-points may change the gradient by up to a quarter, or by 0.04 × 10²¹ V/m² where it is small.", "Where the asymmetry is near 1, Vzz's sign and axis say little."]}, "run_times": {"this_property": ["r²SCAN single point with electric field gradients (8 atoms, 17×17×17 k-mesh): 46 s on 4 vCPUs (Intel Xeon).", "r²SCAN single point with electric field gradients on a coarser k-mesh as a check (8 atoms, 13×13×13 k-mesh): 16 s on 4 vCPUs (Intel Xeon).", "r²SCAN single point (8 atoms, 10×10×10 k-mesh): 9 s on 4 vCPUs (AMD EPYC).", "Together these used 4.7 vCPU-minutes."]}}